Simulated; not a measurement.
{"step": "NH2* + NH* → NH3* + N*", "face": "W(110)", "about": "Part of a network of reactions for the thermal atomic layer deposition of W on itself. The slab was cut from the crystal at rev-vdW-DF2's lattice (a = 3.172 Å), and is 6.7 Å thick, with its lowest 50% of atoms held. In rev-vdW-DF2's tests of this slab with Cl, CO and an adatom, a finer k-mesh than the energies' moved an energy of adsorption by up to 0.04 eV (2.1%), a wider cell (where the site was the same) by 0.010 eV (0.5%), and more held layers by 0.02 eV (0.8%), where the percentages are of those energies' mean size.", "method": "Plane-wave PAW DFT in our DFT code. rev-vdW-DF2 made the structures and vibrations, from starts that learned potentials proposed, and r²SCAN+rVV10, optB88-vdW and RPBE are single points on those structures. optB88-vdW is close kin to rev-vdW-DF2, so their agreement shows little, and RPBE has no dispersion, so it binds large fragments too weakly. A star marks what is adsorbed. Each fragment is alone in its cell on a clean face, where a film that grows is crowded and rough. Energies are electronic, with no zero-point energy unless they say so. The slab is W64, with its lowest 32 atoms held, in a cell of 1.14 nm² by 22.5 Å, with a dipole correction. Its k-mesh is 3×3 for structures and 3×3 for energies, which are extrapolated from a Gaussian smearing of 0.2 eV. Each energy had a search for lower electronic states. rev-vdW-DF2's also tested for a magnet, and the other methods have spin only where it found one. Wavenumbers are with the slab held still, so by the reduced mass the stretch of a bond to one of its atoms is too low, by up to about half where that atom is much the lighter. Reactants and products are each at their lowest found, and apart, from runs that aren't among those timed here. Atoms count as bonded within 1.22 times the sum of their covalent radii plus 0.1 Å, and hollows of different stacking aren't told apart.", "search": "The learned potential PET-MAD began 18 scans and 40 guesses with the bonds half made, and refined the lowest, which it also tried at 24 other places. Another learned potential climbed from 32 copies of the lowest tops. DFT tried 2 of the lowest paths, and a lower one may exist. Moves between sites and conformers are taken to be faster than the step. One calculator jumped between all these structures, which is the likely cause of any warning on its trajectory's energy.", "known_errors": ["Against 15 barriers of small molecules on Ru, Rh, Ir and NiAl, derived from measurements (three are those of functionals that match molecular beams, one of them RPBE), the mean absolute error was 0.41 eV (46% of the mean size) in rev-vdW-DF2, 0.50 (55%) in r²SCAN+rVV10, 0.35 (39%) in optB88-vdW and 0.16 (18%) in RPBE. On average rev-vdW-DF2 put the 7 from the gas 0.56 eV (77%) too low, the 5 splittings on the surface 0.29 eV (31%) too low and the 3 recombinations 0.28 eV (22%) too high. In rev-vdW-DF2, 29 differences between them of over 0.2 eV (0.87 on average) were 58% off, and 86% had the right sign. So rev-vdW-DF2 missed our pass mark (0.2 eV and 25%, with differences under 50% off and 85% right in sign). RPBE met it. Trends between faces are barely tested. No measured case had a halogen, a precursor or a large ligand, or was on Mo or a silicide.", "A random 162 steps were searched again on PET-MAD alone, about three times as hard and from another seed. In rev-vdW-DF2 its top was over 0.1 eV lower (about 14% of a typical barrier) in 24, and that much higher in 11. Only 10 of the lower ones were converged saddles that lead to the products, and those were at most 0.5 eV lower.", "As a test of the program alone, VASP made r²SCAN+rVV10 single points on the same structures for 1099 steps of smaller fragments without spin. Its barriers differed from our DFT code's by a mean 0.004 eV (0.6% of their mean size), and by at most 0.03."], "outcome": "The top is a saddle that was converged on DFT's forces, with a negative curvature along its mode. DFT relaxations from its two sides gave the structures before and after it. Those could stop at 0.05 eV/Å, so either may be a shelf and no true minimum.", "top_above_the_reactants_eV": {"rev-vdW-DF2": 1.19, "r²SCAN+rVV10": 1.25, "optB88-vdW": 1.2, "RPBE": 1.13, "range": "0.12 eV, 10% of their mean size (0.06 eV without RPBE)"}, "reaction_energy_eV": {"rev-vdW-DF2": 0.66, "r²SCAN+rVV10": 0.66, "optB88-vdW": 0.64, "RPBE": 0.48, "range": "0.18 eV, 30% of their mean size (0.02 eV without RPBE)", "signs": "agree"}, "rates": {"about": "By transition-state theory, at kT/h over the highest in free energy of the top and the two sides, with no tunnelling, diffusion or count of equivalent paths. Where two fragments meet, a constant is per site, and is to be multiplied by both coverages. The adsorbate's atoms vibrate harmonically on a rigid slab, with imaginary modes and those under 50 cm⁻¹ raised to that, which understates the entropy of what is loosely bound.", "°C": [200, 300, 400], "forward": {"rev-vdW-DF2_zero_point_change_to_the_top_eV": -0.13, "rev-vdW-DF2_prefactor_over_the_top_at_300_°C_per_s": "8.8e+12", "log10_rate_constant_per_s": {"rev-vdW-DF2": [1.6, 3.6, 5.0], "r²SCAN+rVV10": [1.0, 3.1, 4.6], "optB88-vdW": [1.5, 3.5, 4.9], "RPBE": [2.2, 4.1, 5.5], "range": [1.2, 1.0, 0.9], "range_without_RPBE": [0.6, 0.5, 0.4]}}, "backward": {"rev-vdW-DF2_zero_point_change_to_the_top_eV": -0.15, "rev-vdW-DF2_prefactor_over_the_top_at_300_°C_per_s": "6.4e+11", "log10_rate_constant_per_s": {"rev-vdW-DF2": [7.7, 8.4, 8.9], "r²SCAN+rVV10": [7.2, 8.0, 8.5], "optB88-vdW": [7.4, 8.2, 8.7], "RPBE": [6.5, 7.4, 8.1], "range": [1.2, 1.0, 0.8], "range_without_RPBE": [0.5, 0.4, 0.4]}}}, "in_rev-vdW-DF2": {"apart": {"NH2*": "N to 2 W", "NH*": "N to 3 W", "NH3*": "N to 1 W", "N*": "N to 3 W"}, "along_the_path": {"before": {"eV_against_the_top_on_the_structures_mesh": -0.63, "parting_N4–H5_Å": 1.03, "forming_N1–H5_Å": 2.97, "bonded": "N to 1 W; N to 3 W"}, "top": {"eV_against_the_top_on_the_structures_mesh": 0.0, "parting_N4–H5_Å": 1.23, "forming_N1–H5_Å": 1.42, "bonded": "N to 1 W; N to 3 W"}, "after": {"eV_against_the_top_on_the_structures_mesh": -0.7, "parting_N4–H5_Å": 2.2, "forming_N1–H5_Å": 1.03, "bonded": "N to 1 W; N to 3 W"}}, "at_the_top": {"bonds_to_the_slab_Å": {"N1–W(s)": [2.12], "N4–W(s)": [2.06, 2.09, 2.09]}, "own_bonds_Å": {"N1–H2": 1.02, "N1–H3": 1.02, "N4–H5": 1.23}, "bader_charge_e": -1.36, "bader_charges_e": {"N1": -1.18, "H2": 0.36, "H3": 0.36, "N4": -1.38, "H5": 0.47}, "work_function_eV": {"clean": 5.02, "with_it": 4.6}, "d_band_centre_of_the_bonded_atoms_when_clean_eV": 0.0, "largest_move_of_a_slab_atom_Å": 0.22, "wavenumbers_cm-1": "1366i 158 237 400 464 470 480 648 687 703 1246 1359 1501 3363 3449", "structure_Å": "N1 0.00 0.00 2.25; H2 0.68 0.53 2.79; H3 -0.27 -0.82 2.79; N4 -1.93 1.36 1.21; H5 -1.14 0.81 1.99; W(s) 0.44 -0.31 0.20; W(s) -0.53 2.35 0.01; W(s) -2.39 -0.28 0.01; W(s) -3.32 2.35 0.07"}}, "run_times": ["a search for a fragment's poses with the learned potential PET-MAD (67 atoms): 42 s on 16 vCPUs (Intel Xeon).", "a search for a step's saddles with the learned potential PET-MAD (69 atoms): 387 s on 16 vCPUs (AMD EPYC 9755).", "rev-vdW-DF2 search for a saddle and its ends in our DFT code, with the learned potential PET-MAD choosing the steps (69 atoms): 1,420 s on 16 vCPUs (AMD EPYC 9755).", "rev-vdW-DF2 relaxation of a slab in our DFT code (64 atoms): 78 s on 16 vCPUs (Intel Xeon).", "rev-vdW-DF2 single point on a slab in our DFT code, with a search for lower electronic states, 3 runs (64 to 69 atoms): 35 to 543 s each on 16 vCPUs (AMD EPYC, AMD EPYC 9755).", "r²SCAN+rVV10 single point on a slab in our DFT code, with a search for lower electronic states, 2 runs (64 to 69 atoms): 196 to 254 s each on 16 vCPUs (AMD EPYC 9755, Intel Xeon).", "optB88-vdW single point on a slab in our DFT code, with a search for lower electronic states, 2 runs (64 to 69 atoms): 75 to 95 s each on 16 vCPUs (AMD EPYC, AMD EPYC 9755).", "RPBE single point on a slab in our DFT code, with a search for lower electronic states, 2 runs (64 to 69 atoms): 36 to 78 s each on 16 vCPUs (AMD EPYC, AMD EPYC 9755).", "searches for saddles and their ends with a learned potential, and not DFT (69 atoms): 14 s on one shared H100.", "rev-vdW-DF2 force constants of an adsorbate by finite differences in our DFT code (69 atoms): 1,566 s on 16 vCPUs (AMD EPYC 9755)."]}